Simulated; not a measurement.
{"formula": "Zr2RhZn", "space_group": "P4/mmm", "property": "electric field gradients and quadrupole couplings", "method": {"name": "r²SCAN", "program": "dft", "known_error": "In our tests on 74 crystals, 83 quadrupole couplings of various elements lay typically 10% from the measured ones, and within 25% four times in five, though small ones can be far off."}, "notes": ["The gradients are for atoms at rest. Vzz is the tensor's principal value of largest size. A coupling is the size of eQVzz/h, for the isotope's tabulated quadrupole moment Q (Stone, IAEA, INDC(NDS)-0833, 2021)."], "caution": "Some of these results are doubtful; see the notes after them.", "values": {"sites": {"Zr": {"Vzz_1e21_V_per_m2": -0.47, "asymmetry": 0.0, "isotope": "91Zr", "quadrupole_coupling_size_MHz": 1.98, "highest_NQR_line_MHz": 0.594}, "Rh": {"Vzz_1e21_V_per_m2": -6.13, "asymmetry": 0.0}, "Zn": {"Vzz_1e21_V_per_m2": 1.44, "asymmetry": 0.0, "Vzz_axis": "along c (towards a neighbouring Rh)", "isotope": "67Zn", "quadrupole_coupling_size_MHz": 4.24, "highest_NQR_line_MHz": 1.27}}}, "structure": {"cell": {"a": 3.345, "c": 6.436}, "sites": [["Zr", "2g", 0, 0, 0.245], ["Rh", "1c", 0.5, 0.5, 0], ["Zn", "1d", 0.5, 0.5, 0.5]], "relaxed_in": "r²SCAN", "starting_structure": "a calculated one from the Alexandria database"}, "ground_state": {"method": "r²SCAN", "program": "dft", "energy_above_hull_meV_per_atom": 49, "magnetic_order": "none"}, "notes_on_the_results": {"notes": ["At Zr and Rh, a coarser mesh of k-points may change the gradient by up to a quarter, or by 0.04 × 10²¹ V/m² where it is small."]}, "run_times": {"this_property": ["r²SCAN single point with electric field gradients (4 atoms, 13,824 k-points): 14 s on 16 vCPUs (AMD EPYC).", "r²SCAN single point with electric field gradients (4 atoms, 5,202 k-points): 22 s on 4 vCPUs (AMD EPYC).", "Together these used 5.2 vCPU-minutes."]}}